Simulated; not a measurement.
{"material": "amorphous SiO₂/largely crystalline HfO₂ with an oxide layer of 50% Ga and 50% Po", "family": "dipole layers between amorphous silica and largely crystalline hafnia", "design": {"dopant": "Ga", "codopant": "Po", "share": 50}, "added_cations_1e14_per_cm2": {"Ga": 3.63, "Po": 3.63}, "method": "Learned potentials made this structure. NEP89 quenched the two films, and PET-MAD relaxed them, and then, with every mass set to 25 u, melted the middle of the stack at 5000 K, held it at 3200 K for 4.5 ps, cooled it to 1400 K in 9 ps and then to 100 K, and relaxed it. r²SCAN at 500 eV (PAW, Γ point, dipole correction) then relaxed it for up to 12 steps, towards 0.12 eV/Å. Atoms tagged 0 stayed where the potentials put them, and those tagged 2 moved as one body. The undoped stacks' and crystalline oxides' values were calculated beforehand in the DFT code, with the same PAW files. A threshold shift is the vacuum step of a blank, which is the same stack with a layer of HfO₂, less this stack's.", "check_against_measurements": "This method missed its check: for six elements, differences between mean shifts were 0.32 V off, where 0.25 was allowed and predicting no change gives 0.44. That supports a large change's direction, and not its size. The other quantities are unchecked. No measured shift was compared for Ga. No measured shift was compared for Po.", "limits": "There is no silicon channel, gate metal or fixed charge, and the layer was put at the interface by hand. The potentials have no explicit long-range electrostatics. PET-MAD's energies favour large dipoles more than r²SCAN's do, so it probably exaggerates differences between layers. The slab's free faces can set its gap. The melt's height is fixed by an assumed volume for each oxide, which the added thickness mostly repeats.", "note": "This is one small glass. Its step scatters from glass to glass by 0.6 to 1.2 V, depending on the layer, so only the mean of many is a prediction. A state's shares are as the DFT code divides it among the atoms, and another division would give other shares.", "zero_of_the_shifts": "The blank only adds HfO₂ to HfO₂, which should shift nothing, yet its vacuum step lies 0.26 ± 0.05 V from that of the stack with no layer, for an unknown cause. So the zero of these shifts is unsure by about that much, and those from the blank were mostly more negative than the measured ones.", "threshold_shift_of_all_cells_V": {"mean": -0.516, "standard_error": 0.066, "cells": 127, "mean_from_the_stack_with_no_layer": -0.252}, "r2SCAN": {"vacuum_step_hafnia_less_silica_eV": -0.506, "slab_gap_eV": 2.752, "highest_filled_state_shares": {"O": 0.95, "Si": 0.0, "Hf": 0.04, "Ga": 0.0, "Po": 0.0}, "lowest_empty_state_shares": {"O": 0.46, "Si": 0.01, "Hf": 0.01, "Ga": 0.02, "Po": 0.5}, "threshold_shift_V": -1.316, "largest_force_left_eV_per_angstrom": 0.083, "dopants": {"Ga": {"effective_coordination_number": 4.35, "oxygen_bond_angstrom": 1.886, "share_of_its_oxygens_on_Si": 0.25, "share_of_its_oxygens_on_Hf": 0.75}, "Po": {"effective_coordination_number": 3.63, "oxygen_bond_angstrom": 2.07, "share_of_its_oxygens_on_Si": 0.62, "share_of_its_oxygens_on_Hf": 0.15}}, "Si_O_Si_bridges": 40, "oxygens_on_one_Si": 16, "O_O_bonds": 0}, "structure_from_the_learned_potentials": {"cell_angstrom": [10.5, 10.5, 29.0], "elements": "O O Si O O O O O O Si Si Si Si O O Si O Si O O O Si Si O O Si O O Si O O O O Si O Si Si O O Si O O O O O O O O Si O O O Si O O O O Si Si Si Si O Si Si O O O O O Si O O Hf O O Hf O Hf Hf O O O Hf Hf O O Hf O Hf O Hf O O O Hf O Hf O O O O O Hf O O O O O O O O O O O O O O O O Hf O O Hf Hf O O O Hf O O Hf Hf O O O Hf O O Hf Hf O Hf Hf Hf Ga Po O O Po Ga O O Ga Po O O O O O O O O O Po O Ga", "tags": "1100100101001000111011101110101010011110011010010110010101100001001110102121212121212111222222121111122122221112111121111112112222112222122121221111111111111111111111", "positions_angstrom": [[10.23, 3.037, 13.154], [4.145, 8.441, 9.981], [0.344, 5.976, 6.266], [9.718, 9.804, 5.455], [2.73, 1.75, 9.498], [4.152, 6.838, 7.953], [7.251, 0.693, 5.339], [8.733, 3.58, 10.969], [0.529, 8.757, 7.574], [9.577, 10.017, 11.523], [0.458, 9.596, 8.946], [3.5, 6.407, 6.526], [6.891, 6.962, 12.526], [6.832, 5.11, 6.816], [0.654, 3.058, 7.998], [5.507, 4.121, 6.685], [6.92, 10.234, 9.815], [1.182, 8.409, 13.287], [8.043, 5.539, 9.242], [6.113, 8.684, 7.959], [3.988, 0.725, 13.841], [5.02, 3.549, 9.799], [7.726, 4.8, 10.653], [4.323, 5.068, 6.069], [9.729, 9.389, 10.01], [2.672, 8.09, 10.67], [5.457, 6.324, 12.97], [5.189, 3.599, 8.193], [1.203, 2.054, 9.156], [5.562, 2.706, 5.813], [7.871, 5.827, 11.885], [8.28, 10.356, 7.542], [9.664, 1.115, 11.39], [6.818, 10.139, 8.226], [4.544, 0.043, 5.423], [10.287, 2.029, 14.526], [4.578, 5.713, 14.165], [8.099, 9.784, 12.102], [0.207, 9.48, 12.532], [5.759, 1.071, 5.976], [3.595, 9.379, 7.573], [6.512, 7.987, 11.329], [6.198, 4.343, 10.549], [9.48, 6.137, 7.196], [3.206, 5.112, 13.481], [8.721, 3.647, 7.547], [3.735, 7.748, 5.564], [1.719, 9.101, 9.857], [0.486, 8.895, 5.939], [0.694, 2.879, 10.56], [2.254, 6.54, 10.51], [1.92, 6.02, 6.744], [4.563, 8.34, 8.377], [1.282, 1.334, 14.316], [1.916, 9.595, 5.495], [3.646, 4.343, 10.189], [0.292, 7.362, 5.37], [6.715, 9.595, 11.289], [6.854, 3.783, 14.9], [8.717, 0.44, 6.071], [3.476, 9.358, 5.945], [0.119, 4.393, 5.788], [10.071, 3.192, 6.782], [9.902, 2.67, 11.582], [9.642, 1.796, 6.069], [0.574, 0.648, 8.57], [5.495, 10.34, 12.006], [1.725, 8.906, 14.748], [5.34, 4.482, 14.909], [8.234, 5.179, 7.683], [2.532, 8.384, 12.285], [5.866, 0.78, 7.572], [6.628, 5.942, 22.134], [6.62, 3.195, 19.711], [4.879, 7.056, 21.843], [6.769, 6.828, 18.298], [6.627, 4.569, 23.606], [3.058, 6.907, 18.344], [1.381, 3.278, 23.234], [10.127, 6.294, 16.339], [3.13, 4.57, 23.605], [6.653, 0.45, 19.945], [8.38, 8.529, 23.23], [4.934, 4.403, 19.538], [1.382, 9.784, 21.648], [4.816, 3.05, 17.98], [8.485, 4.124, 19.573], [9.478, 8.679, 15.522], [3.128, 5.942, 22.132], [3.129, 9.819, 23.606], [10.129, 0.696, 22.13], [10.129, 4.572, 23.607], [3.13, 2.128, 23.661], [6.63, 7.378, 23.659], [1.229, 9.55, 19.421], [1.381, 4.533, 21.65], [9.251, 6.59, 14.658], [1.767, 2.507, 18.11], [3.026, 2.704, 12.394], [3.293, 3.21, 20.024], [4.148, 6.829, 15.263], [8.378, 4.534, 21.651], [8.38, 3.278, 23.234], [1.309, 8.066, 17.738], [10.129, 2.13, 23.658], [3.128, 7.378, 23.657], [4.879, 1.807, 21.844], [10.129, 7.381, 23.658], [3.044, 8.401, 19.704], [8.0, 4.918, 14.891], [6.611, 5.719, 20.04], [8.378, 9.783, 21.646], [8.465, 2.606, 18.184], [8.494, 8.067, 18.017], [3.023, 0.438, 19.899], [6.442, 8.443, 19.466], [8.379, 7.058, 21.843], [8.051, 0.108, 17.712], [4.897, 5.949, 18.076], [6.568, 1.851, 18.139], [6.529, 7.921, 16.436], [3.195, 5.726, 20.022], [10.334, 1.82, 17.922], [6.629, 0.693, 22.134], [4.834, 0.573, 18.034], [10.178, 8.358, 19.753], [10.128, 9.822, 23.6], [1.38, 8.529, 23.23], [4.879, 9.78, 21.649], [1.381, 1.81, 21.843], [8.362, 9.588, 19.487], [1.54, 4.154, 19.582], [4.88, 4.531, 21.648], [6.63, 2.128, 23.66], [6.63, 9.82, 23.605], [4.88, 8.526, 23.232], [10.087, 0.426, 19.839], [8.379, 1.809, 21.842], [3.129, 0.693, 22.134], [10.146, 6.72, 18.273], [1.379, 7.058, 21.842], [4.77, 9.656, 19.461], [10.128, 5.944, 22.134], [4.88, 3.277, 23.232], [7.315, 1.259, 14.619], [2.299, 4.76, 11.6], [0.344, 7.012, 13.446], [7.656, 7.533, 13.803], [3.781, 0.902, 11.352], [7.962, 9.265, 16.37], [6.901, 2.739, 13.631], [6.847, 2.578, 16.086], [0.663, 9.079, 16.223], [3.06, 2.319, 14.443], [1.517, 5.554, 18.138], [5.158, 2.063, 10.459], [0.708, 10.463, 17.51], [10.32, 2.608, 16.031], [8.32, 5.51, 18.131], [10.134, 5.596, 20.008], [4.165, 8.576, 17.52], [10.317, 3.128, 19.594], [6.69, 10.192, 15.294], [4.864, 8.791, 15.601], [9.106, 0.953, 14.425], [3.445, 1.879, 18.668]]}, "structure_after_r2SCAN": {"cell_angstrom": [10.5, 10.5, 29.0], "elements": "O O Si O O O O O O Si Si Si Si O O Si O Si O O O Si Si O O Si O O Si O O O O Si O Si Si O O Si O O O O O O O O Si O O O Si O O O O Si Si Si Si O Si Si O O O O O Si O O Hf O O Hf O Hf Hf O O O Hf Hf O O Hf O Hf O Hf O O O Hf O Hf O O O O O Hf O O O O O O O O O O O O O O O O Hf O O Hf Hf O O O Hf O O Hf Hf O O O Hf O O Hf Hf O Hf Hf Hf Ga Po O O Po Ga O O Ga Po O O O O O O O O O Po O Ga", "tags": "1100100101001000111011101110101010011110011010010110010101100001001110102121212121212111222222121111122122221112111121111112112222112222122121221111111111111111111111", "positions_angstrom": [[10.238, 3.18, 12.93], [4.169, 8.466, 9.958], [0.344, 5.976, 6.266], [9.718, 9.804, 5.455], [2.746, 1.721, 9.509], [4.152, 6.838, 7.953], [7.251, 0.693, 5.339], [8.737, 3.649, 10.771], [0.529, 8.757, 7.574], [9.543, 10.098, 11.434], [0.458, 9.596, 8.946], [3.5, 6.407, 6.526], [6.851, 7.057, 12.286], [6.832, 5.11, 6.816], [0.654, 3.058, 7.998], [5.507, 4.121, 6.685], [6.898, 10.389, 9.79], [1.189, 8.487, 13.074], [8.007, 5.626, 9.198], [6.113, 8.684, 7.959], [4.063, 1.016, 13.812], [4.989, 3.609, 9.796], [7.701, 4.857, 10.583], [4.323, 5.068, 6.069], [9.698, 9.378, 9.963], [2.687, 8.124, 10.574], [5.377, 6.456, 12.591], [5.189, 3.599, 8.193], [1.232, 2.037, 9.118], [5.562, 2.706, 5.813], [7.901, 5.902, 11.792], [8.28, 10.356, 7.542], [9.596, 1.186, 11.202], [6.818, 10.139, 8.226], [4.544, 0.043, 5.423], [10.28, 2.178, 14.284], [4.507, 5.863, 13.809], [8.073, 9.905, 12.057], [0.254, 9.636, 12.378], [5.759, 1.071, 5.976], [3.595, 9.379, 7.573], [6.621, 8.075, 11.054], [6.167, 4.431, 10.514], [9.48, 6.137, 7.196], [3.075, 5.373, 13.186], [8.721, 3.647, 7.547], [3.735, 7.748, 5.564], [1.744, 9.184, 9.826], [0.486, 8.895, 5.939], [0.72, 2.897, 10.477], [2.199, 6.611, 10.348], [1.92, 6.02, 6.744], [4.563, 8.34, 8.377], [1.285, 1.47, 14.121], [1.916, 9.595, 5.495], [3.603, 4.391, 10.126], [0.292, 7.362, 5.37], [6.701, 9.683, 11.225], [6.789, 3.912, 14.463], [8.717, 0.44, 6.071], [3.476, 9.358, 5.945], [0.119, 4.393, 5.788], [10.071, 3.192, 6.782], [9.875, 2.73, 11.406], [9.642, 1.796, 6.069], [0.574, 0.648, 8.57], [5.421, 10.302, 11.964], [1.755, 8.98, 14.507], [5.236, 4.543, 14.434], [8.234, 5.179, 7.683], [2.583, 8.434, 12.167], [5.866, 0.78, 7.572], [6.579, 6.179, 21.631], [6.549, 3.418, 19.23], [4.83, 7.292, 21.34], [6.726, 7.038, 17.83], [6.578, 4.806, 23.103], [3.016, 7.118, 17.846], [1.332, 3.515, 22.731], [10.104, 6.425, 15.888], [3.081, 4.806, 23.102], [6.614, 0.677, 19.433], [8.331, 8.766, 22.727], [4.878, 4.626, 19.045], [1.333, 10.021, 21.144], [4.749, 3.27, 17.481], [8.42, 4.35, 19.096], [9.456, 8.824, 15.088], [3.079, 6.179, 21.628], [3.08, 10.056, 23.103], [10.08, 0.932, 21.627], [10.08, 4.809, 23.104], [3.08, 2.365, 23.158], [6.58, 7.615, 23.156], [1.198, 9.744, 18.982], [1.332, 4.77, 21.147], [9.186, 6.71, 14.275], [1.726, 2.722, 17.631], [2.988, 2.882, 12.358], [3.251, 3.422, 19.55], [4.164, 6.983, 14.913], [8.328, 4.77, 21.148], [8.331, 3.515, 22.73], [1.25, 8.262, 17.319], [10.08, 2.367, 23.155], [3.079, 7.615, 23.153], [4.83, 2.044, 21.34], [10.08, 7.618, 23.155], [3.013, 8.609, 19.224], [7.887, 5.081, 14.526], [6.568, 5.93, 19.544], [8.329, 10.02, 21.143], [8.403, 2.818, 17.741], [8.463, 8.27, 17.546], [2.968, 0.653, 19.404], [6.397, 8.67, 18.974], [8.33, 7.295, 21.339], [8.047, 0.315, 17.23], [4.856, 6.177, 17.587], [6.514, 2.054, 17.702], [6.478, 8.128, 16.013], [3.142, 5.942, 19.513], [10.262, 2.012, 17.576], [6.58, 0.93, 21.63], [4.778, 0.79, 17.541], [10.118, 8.585, 19.294], [10.08, 10.058, 23.096], [1.331, 8.765, 22.727], [4.83, 10.017, 21.146], [1.332, 2.047, 21.34], [8.316, 9.793, 19.012], [1.508, 4.372, 19.094], [4.831, 4.768, 21.145], [6.581, 2.365, 23.156], [6.581, 10.056, 23.102], [4.831, 8.763, 22.729], [10.037, 0.657, 19.36], [8.33, 2.046, 21.339], [3.08, 0.93, 21.631], [10.102, 6.923, 17.816], [1.33, 7.295, 21.338], [4.715, 9.864, 18.967], [10.079, 6.181, 21.631], [4.831, 3.514, 22.729], [7.306, 1.411, 14.225], [2.176, 4.859, 11.427], [0.323, 7.103, 13.083], [7.52, 7.698, 13.576], [3.761, 1.021, 11.398], [7.933, 9.447, 15.913], [6.955, 2.885, 13.188], [6.775, 2.717, 15.635], [0.59, 9.293, 15.855], [2.987, 2.534, 14.378], [1.491, 5.758, 17.633], [5.135, 2.149, 10.524], [0.679, 10.682, 17.082], [10.276, 2.879, 15.708], [8.268, 5.723, 17.645], [10.092, 5.814, 19.509], [4.099, 8.828, 17.024], [10.271, 3.358, 19.153], [6.641, 10.357, 14.862], [4.846, 8.962, 15.146], [9.113, 1.092, 14.163], [3.394, 2.091, 18.2]]}, "run_times": ["melt and quench of 2 cells with the learned potential PET-MAD, 64 runs (166 atoms): 2,006 to 6,921 s each on 4 vCPUs (AMD EPYC, Intel Xeon).", "r²SCAN relaxation, 128 runs (166 atoms): 451 to 1,874 s each on 16 vCPUs (AMD EPYC, Intel Xeon).", "HSE06 single point, 4 runs (166 atoms): 658 to 1,834 s each on 16 vCPUs (AMD EPYC, Intel Xeon)."]}